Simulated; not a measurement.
{"material": "A monolayer of SnSe, of SnS's type", "series": ["A monolayer of SnSe: the biaxial strain changes", "A monolayer of SnSe: the strain along x (with y held) changes", "A monolayer of SnSe: the strain along y (with x held) changes", "Monolayers of SnS's type, with X and Se: the element X changes", "Monolayers of SnS's type, with Sn and X: the element X changes", "Monolayers of SnS's type, with X and Se above, Sn and Se below: the element X changes", "Monolayers of SnS's type, with Sn and Se above, X and Se below: the element X changes", "Monolayers of SnS's type, with Sn and X above, Sn and Se below: the element X changes", "Monolayers of SnS's type, with Sn and Se above, Sn and X below: the element X changes"], "method": "Plane-wave PAW DFT in VASP, with static nuclei and a dipole correction, for a free-standing layer. It's relaxed in r²SCAN+rVV10 at 500 eV and 10×10 k-points, and everything is relaxed again in each of r²SCAN, PBEsol and LDA. The polar form's lattice is relaxed. HSE06 gives single points on the r²SCAN+rVV10 structures, at 350 eV and 8×8 k-points. The RPA is a single point on PBEsol's orbitals at the r²SCAN+rVV10 structures, at 350 eV and 6×6 k-points in a cell 14 Å high, extrapolated from a response of up to 150 eV, without its long-wave term. Levels are generalised Kohn–Sham ones, on the mesh and the lines of symmetry, or for HSE06 on its mesh and at the main method's edges and valleys. Spin–orbit coupling is left out unless it's named, and starts with spin were tried in r²SCAN+rVV10. The layer's type of structure is assumed, and it may never have been made in that form. The polar form is tested by shaking it and relaxing it again without symmetry, in one cell. A reversal is the same in every cell, on the polar form's lattice. Its path is a climbing-image elastic band without symmetry, by way of the lowest of several forms that lie midway between the polarities. Any other of those that lies under that band's top gets a band too, and the lowest top, to within 1%, is the barrier. It's tested for a lower way beside it, by its curvatures or, if it's a midway form, by a shake. HSE06's barrier, like the RPA's, is only the highest of its energies at the summits and wells of r²SCAN+rVV10's path, and not its own saddle's. Real layers switch by nuclei and moving walls, so the barrier gives no coercive field or Curie temperature. The FFT grids are set by hand, so that compared runs share them, and VASP warns wherever one is under its accurate size.", "definitions": "The layer has two puckered planes, in a rectangular cell of 4 atoms. Its polar shift is the metals' along x (armchair), against the chalcogens that they face across the layer. The polarisation is the dipole per area, from Berry phases on the straight way from no shift, and the effective charge is a metal's share of that dipole over the shift. The barrier is the top of the path over the polar form, with that form's lattice held. A free lattice could instead turn its polar axis by way of the form with the shift along the diagonal, which lies far lower.", "known_errors": ["Against measurements, r²SCAN+rVV10's mean absolute error, as a share of their mean, is 0.4% for lattice constants (16 values; 8% in changes between like cases, with 15 of 16 the right way; mark met); 21% for polar displacements in the types of NbOI₂ and CuInP₂S₆ (8 values, mostly too low; 33% in changes between like cases, with 5 of 5 the right way; mark missed); 5% for the metals' pairing in NbOI₂'s type (3 values, mostly too high; 16% in changes between like cases, with 3 of 3 the right way; mark met); and it's right on whether one cell is polar, antipolar or centred for 17 of 17 compounds (mark met). The marks are our own, and were set beforehand. Nearly all those measurements are of bulk crystals, and some at room temperature. They don't include the lattices of SnS, SnSe, GeS or GeSe, on which the methods differ far more.", "Polarisations and barriers weren't checked against measurements. In an early sample of these monolayers, r²SCAN+rVV10's barriers differ from the RPA's by 4.6% (4 cases, mostly above, and 8% at worst). A barrier depends steeply on the lattice. Repeats with other shakes and four times the search found no lower form, and moved the relaxed barriers by up to 0.2 meV a cell in SnS, GeSe and In₂Se₃, and 2.5 meV (0.9%) in CuInP₂S₆.", "In an early sample, Quantum ESPRESSO differs from VASP by 0.1% (2 cases, mostly below, and 0.8% at worst) in the polarisation, and 3.0% (2 cases, and 47% at worst) in the barrier. Each such percentage is the sum of the differences' sizes over the sum of the values'. A later case can differ by more than the sample's worst.", "Band edges and gaps weren't checked against measurements. These methods' gaps, HSE06's included, are usually under a free layer's quasiparticle gap."], "doubts": ["Some of these results are doubtful; see the notes after them."], "verdict": {"r²SCAN+rVV10": "The polar form is a local minimum.", "r²SCAN": "The polar form is a local minimum.", "PBEsol": "It has no polar well of 0.1 meV a cell or more.", "LDA": "It has no polar well of 0.1 meV a cell or more.", "methods_agree_on_whether_it_has_a_stable_polar_form": "no"}, "form_relaxed_from_a_polar_start": {"r²SCAN+rVV10": {"lattice_A": [4.481, 4.176], "thickness_A": 2.92, "polar_shift_A": 0.364}, "r²SCAN": {"lattice_A": [4.609, 4.158], "thickness_A": 2.92, "polar_shift_A": 0.443}, "PBEsol": {"lattice_A": [4.236, 4.237], "thickness_A": 2.7, "polar_shift_A": 0.007}, "LDA": {"lattice_A": [4.197, 4.198], "thickness_A": 2.7, "polar_shift_A": 0.003}, "r²SCAN+rVV10_bonds_A": ["Sn: 1 Se at 2.69, 2 Se at 2.82, 2 Se at 3.35"], "polarisation_pC_per_m": {"r²SCAN+rVV10": 306.0, "r²SCAN": 348.0, "HSE06": 303.0}, "effective_charge_e": {"r²SCAN+rVV10": 4.9, "r²SCAN": 4.7, "HSE06": 4.9}, "gap_eV": {"r²SCAN+rVV10": 1.376, "r²SCAN": 1.476, "PBEsol": 0.643, "PBEsol with spin–orbit coupling": 0.599, "LDA": 0.598, "HSE06": 1.61}, "valence_and_conduction_edges_against_the_vacuum_above_eV": {"r²SCAN+rVV10": [-4.639, -3.263], "r²SCAN": [-4.731, -3.255], "PBEsol": [-4.16, -3.517], "PBEsol with spin–orbit coupling": [-4.152, -3.552], "LDA": [-4.282, -3.684], "HSE06": [-4.744, -3.134]}, "their_places": {"r²SCAN+rVV10": ["0.78 of the way from Γ to X", "0.80 of the way from Γ to Y"], "PBEsol with spin–orbit coupling": ["0.80 of the way from Γ to Y", "0.84 of the way from Γ to Y"], "HSE06": ["0.78 of the way from Γ to X", "0.84 of the way from Γ to Y"]}}, "other_forms'_energies_on_that_lattice_meV_per_cell": {"with no polar shift": {"r²SCAN+rVV10": 77.41, "r²SCAN": 152.32, "PBEsol": 0.0, "LDA": 0.0, "HSE06": 68.54}, "with the shift turned along y": {"r²SCAN+rVV10": 70.18, "r²SCAN": 140.39}, "with the cell's two metals shifted opposite ways": {"r²SCAN+rVV10": 62.7, "r²SCAN": 87.2, "PBEsol": "relaxes to no shift", "LDA": "relaxes to no shift"}, "relaxed from a start with the two planes slid opposite ways, and the metals close together between the chalcogens": {"r²SCAN+rVV10": 221.9, "r²SCAN": 177.47, "PBEsol": 325.55, "LDA": 341.06}}, "other_forms'_energies_on_their_own_lattices_meV_per_cell": {"with no polar shift": {"r²SCAN+rVV10": 29.85, "r²SCAN": 49.07, "PBEsol": 0.0, "LDA": 0.0}, "with the shift along the diagonal": {"r²SCAN+rVV10": 15.59, "r²SCAN": 27.22, "PBEsol": "relaxes to no shift", "LDA": "relaxes to no shift"}}, "reversal_with_the_lattice_held": {"barrier_meV_per_cell": {"r²SCAN+rVV10": 66.63, "r²SCAN": 114.68, "HSE06": 58.39, "RPA@PBEsol": 64.61}, "methods_agree_that_the_top_is_above_the_polar_form": "yes", "route": {"r²SCAN+rVV10": "By the form with the cell's two metals shifted opposite ways, with a top on each side of that.", "r²SCAN": "By the form with the cell's two metals shifted opposite ways, with a top on each side of that."}, "r²SCAN+rVV10_path": {"note": "The second half is the first one's image.", "distance_over_all_atoms_A": [0.0, 0.1, 0.19, 0.31, 0.41, 0.57], "energy_meV_per_cell": [0.0, 9.6, 31.1, 58.6, 66.6, 62.7], "polar_shift_A": [0.36, 0.3, 0.24, 0.15, 0.07, 0.0], "bonds_at_the_top_A": ["Sn: 1 Se at 2.68, 1 Se at 2.93, 1 Se at 3.04, 1 Se at 3.10, 1 Se at 3.21", "Sn: 1 Se at 2.68, 1 Se at 2.86, 1 Se at 2.92, 1 Se at 3.23, 1 Se at 3.28"], "largest_force_left_at_the_top_eV_per_A": 0.008}}, "other_forms_in_larger_cells": {"search": "The learned potential PET-MAD relaxed 96 shaken starts in cells of 1×1, 2×1, 1×2, 3×1 and 2×2, on the polar form's lattice. r²SCAN+rVV10 then roughly relaxed its lowest other forms, which can lead back to one that is listed above.", "r²SCAN+rVV10": [{"cell": "2×2", "energy_over_the_polar_form_meV_per_cell": 0.0, "space_group_within_0.1_A": "Pmn2_1", "size_of_its_step_V": 0.0, "thickness_A": 2.93}, {"cell": "2×2", "energy_over_the_polar_form_meV_per_cell": 52.0, "space_group_within_0.1_A": "Cmm2", "size_of_its_step_V": 0.01, "thickness_A": 2.84}]}, "r²SCAN+rVV10_structure_relaxed_from_a_polar_start": {"cell_A": [[4.4813, 0.0, 0.0], [0.0, 4.1758, 0.0], [0.0, 0.0, 17.0]], "fractional_positions": {"Sn": "0.0860 0.0000 0.5859; 0.5860 0.5000 0.4141", "Se": "0.5048 0.5000 0.5711; 0.0048 0.0000 0.4289"}}, "notes_on_the_results": {"doubts": ["Quantum ESPRESSO wasn't run. It takes PBEsol's structures, and in PBEsol there is no stable polar form with a known path of reversal."]}, "run_times": ["r²SCAN+rVV10 relaxation in VASP, 9 runs (4 atoms): 262 to 1,538 s each on 16 vCPUs (AMD EPYC, Intel Xeon).", "r²SCAN+rVV10 single point and bands in VASP (4 atoms): 87 s on 32 vCPUs (AMD EPYC).", "r²SCAN+rVV10 relaxation in VASP (4 atoms): 431 s on 8 vCPUs (AMD EPYC).", "r²SCAN+rVV10 elastic band in VASP, 2 runs (4 atoms): 727 to 1,975 s each on 32 vCPUs (AMD EPYC).", "r²SCAN+rVV10 Berry phases in VASP (4 atoms): 321 s on 32 vCPUs (AMD EPYC).", "r²SCAN relaxation in VASP, 8 runs (4 atoms): 220 to 625 s each on 16 vCPUs (AMD EPYC, Intel Xeon).", "r²SCAN single point and bands in VASP (4 atoms): 96 s on 32 vCPUs (AMD EPYC).", "r²SCAN relaxation in VASP (4 atoms): 447 s on 8 vCPUs (AMD EPYC).", "r²SCAN elastic band in VASP, 2 runs (4 atoms): 420 to 1,893 s each on 32 vCPUs (AMD EPYC).", "r²SCAN Berry phases in VASP (4 atoms): 293 s on 32 vCPUs (AMD EPYC).", "PBEsol relaxation in VASP, 6 runs (4 atoms): 36 to 405 s each on 8 vCPUs (AMD EPYC, Intel Xeon).", "PBEsol single point and bands in VASP (4 atoms): 57 s on 16 vCPUs (AMD EPYC).", "PBEsol single point and bands with spin–orbit coupling in VASP (4 atoms): 191 s on 32 vCPUs (AMD EPYC).", "PBEsol relaxation in VASP (4 atoms): 166 s on 16 vCPUs (AMD EPYC).", "LDA relaxation in VASP, 6 runs (4 atoms): 33 to 631 s each on 8 vCPUs (AMD EPYC).", "LDA single point and bands in VASP (4 atoms): 58 s on 16 vCPUs (Intel Xeon).", "LDA relaxation in VASP (4 atoms): 171 s on 16 vCPUs (Intel Xeon).", "HSE06 single point in VASP, 4 runs (4 atoms): 510 to 1,116 s each on 32 vCPUs (AMD EPYC).", "r²SCAN+rVV10 single points with spin in VASP, 2 runs (4 atoms): 421 to 594 s each on 16 vCPUs (AMD EPYC, Intel Xeon).", "HSE06 Berry phases in VASP (4 atoms): 856 s on 16 vCPUs (AMD EPYC).", "a search for other forms with the learned potential PET-MAD (16 atoms): 60 s on 16 vCPUs (Intel Xeon).", "r²SCAN+rVV10 relaxation in VASP, 2 runs (16 atoms): 496 to 1,538 s each on 32 vCPUs (AMD EPYC).", "r²SCAN+rVV10 single points in VASP (16 atoms): 203 s on 16 vCPUs (AMD EPYC).", "RPA single point on PBEsol's orbitals in VASP, 3 runs (4 atoms): 5,473 to 6,861 s each on 32 vCPUs (AMD EPYC).", "r²SCAN+rVV10 single points in VASP (4 atoms): 200 s on 8 vCPUs (AMD EPYC)."]}